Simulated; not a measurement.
{"formula": "Hf4CN3", "space_group": "Pm-3m", "property": "surface energy and work function", "of": {"face": "(1 0 0)", "terminations": ["Hf2N2, with Hf2CN at 2.28 Å beneath it as cut", "Hf2CN, with Hf2N2 at 2.28 Å beneath it as cut"]}, "method": {"name": "r²SCAN on a slab", "program": "dft", "known_error": "In our r²SCAN tests, work functions were 0.2 eV too low on average and up to 0.7 (37 faces of 16 crystals), and five elements' mean surface energies within 21% of measurement; compounds' are untested."}, "notes": ["The surface stress is rough: in our test on one face of a metal, it went from 0.8 to 1.9 N/m with the mesh and the thickness.", "The cut breaks 38.6 Hf–Hf (3.22 Å), 14.5 Hf–N (2.28 Å) and 4.8 Hf–C (2.28 Å) bonds per nm², for the two new faces together.", "The slab's two sides differ, so its energy and stress are their means, and any pair of numbers is in the order of the terminations.", "The slab is bare and stoichiometric. A learned potential (PET-OMat) chose its cut and starting positions, from which r²SCAN relaxed it, with its middle held. A reconstruction may have been missed, and no other thickness was tried.", "The values leave out spin–orbit coupling."], "caution": "Some of these results are doubtful; see the notes after them.", "structure": {"cell": {"a": 4.554}, "sites": [["Hf", "1a", 0, 0, 0], ["Hf", "3c", 0, 0.5, 0.5], ["C", "1b", 0.5, 0.5, 0.5], ["N", "3d", 0.5, 0, 0]], "relaxed_in": "r²SCAN", "starting_structure": "a calculated one from the Alexandria database", "slab": {"atoms": 24, "thickness_A": 13.7, "surface_cell": {"a": 4.55, "b": 4.55, "gamma": 90.0}}}, "values": {"mean_surface_energy_J_per_m2": 1.69, "work_function_eV": [2.09, 2.69], "mean_tensile_surface_stress_averaged_over_directions_N_per_m": 3.8, "outer_atoms_move_out_from_slab_middle_A": [{"Hf": -0.12, "N": 0.05}, {"Hf": -0.1, "C": 0.1, "N": -0.04}]}, "ground_state": {"method": "r²SCAN", "program": "dft", "energy_above_hull_meV_per_atom": 13, "magnetic_order": "none"}, "notes_on_the_results": {"notes": ["The final run, on a finer mesh than the relaxation's, leaves forces of up to 0.12 eV/Å, so the moves are rough."]}, "run_times": {"this_property": ["The learned potential PET-OMat, first guess at the structure, which DFT may not use (8 atoms): 11 s on 4 vCPUs (AMD EPYC).", "The learned potential PET-OMat, screening and relaxations of candidate slabs, 3 runs (at most 112 atoms): from 20 s (1 face) to 74 s (7 faces) on 16 vCPUs, summing to 2.0 min.", "r²SCAN relaxation in a fixed cell, 4 runs (cell with vacuum): from 27 s (24 atoms, 64 k-points, 7 steps) to 2.0 min (40 atoms, 32 k-points, 6 steps) on 16 vCPUs (AMD EPYC), summing to 5.0 min.", "r²SCAN single point, 4 runs (cell with vacuum): from 28 s (24 atoms, 144 k-points) to 1.8 min (40 atoms, 72 k-points) on 16 vCPUs (AMD EPYC), summing to 4.7 min.", "r²SCAN single point, 3 runs (8 atoms): from 22 s (2,160 k-points) to 75 s (2,304 k-points) on 4 vCPUs (AMD EPYC), summing to 2.9 min.", "Together these used 3.3 vCPU-hours.", "These runs were for 4 cuts of its faces together."]}}